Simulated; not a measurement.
{"formula": "KTl2MgF5", "space_group": "Immm", "property": "relaxed structure and formation energy", "method": {"name": "r²SCAN", "program": "our DFT code", "known_error": "On oxides and halides in our tests, it missed measured formation enthalpies by 0.07 eV per atom and volumes by 1% on average. Its competing phases and elements may have used any of our builds. Put on one zero, their energies agreed within 0.13 meV per atom in nine of ten, but about one magnetic run in fifty ended in another state."}, "notes": ["A learned potential took the relaxation's first steps, and DFT finished it. No distortion of lower symmetry was looked for, except any that an order of spins or orbitals brings, so the crystal may be unstable against one.", "The values with spin–orbit coupling rest on a further run, with no atom moved. All the others leave it out. In our tests on six compounds, our DFT code and VASP differed by 0.01 eV per atom on average in the coupling's effect on the formation energy.", "The hull is built from a list of measured and predicted phases of these elements, in the same method. Most of those were relaxed by a learned potential and then loosely by DFT, which in a few left the potential's cell as it was.", "Without spin–orbit coupling, which lowers free atoms of Tl, Pb, Bi and Po, the cohesive energy is too high.", "A label such as F1 counts that element's sites, in the structure's order.", "The formation energy is relative to bcc K, hcp Tl, hcp Mg and F₂ molecules.", "Our list of phases has no other structure of this formula, so none was compared.", "Without spin–orbit coupling, the gap in r²SCAN of a halide of Tl or Pb is typically about 10% too narrow.", "With spin–orbit coupling a gap in r²SCAN is usually too narrow, so it needn't be nearer the real one than the gap without."], "structure": {"cell": {"a": 3.884, "b": 6.016, "c": 13.283}, "sites": [["K", "2a", 0, 0, 0], ["Tl", "4j", 0.5, 0, 0.292], ["Mg", "2c", 0.5, 0.5, 0], ["F", "2d", 0.5, 0, 0.5], ["F", "8l", 0, 0.232, 0.3928]], "relaxed_in": "r²SCAN", "before_relaxation": {"source": "a calculated one from the Alexandria database", "space_group": "Immm", "cell": {"a": 3.965, "b": 6.188, "c": 13.378}, "sites": [["K", "2a", 0, 0, 0], ["Tl", "4j", 0.5, 0, 0.2909], ["Mg", "2c", 0.5, 0.5, 0], ["F", "2d", 0.5, 0, 0.5], ["F", "8l", 0, 0.2302, 0.3918]]}}, "values": {"formation_energy_eV_per_atom": -2.769, "energy_above_hull_meV_per_atom": 55, "cohesive_energy_eV_per_atom": 4.0, "band_gap_eV": 3.89, "gap_is_direct": false, "least_direct_gap_eV": 3.95, "density_g_per_cm3": 6.07, "volume_Å3_per_atom": 17.24, "magnetic_order": "none", "formation_energy_with_spin_orbit_eV_per_atom": -2.728, "band_gap_with_spin_orbit_eV": 3.73, "least_direct_gap_with_spin_orbit_eV": 3.79, "dimensions_of_bonding": 3, "is_polar": false, "nearest_neighbours_Å": {"Mg–F": 1.94, "Tl–F": 2.74, "K–F": 2.9}, "neighbours": {"K": "10 F (8 at 2.90 and 2 at 3.01 Å)", "Tl": "7 F (4 at 2.74, 1 at 2.76 and 2 at 2.94 Å)", "Mg": "6 F (2 at 1.94 and 4 at 1.99 Å) [MgF₆ octahedron]", "F1": "2 Mg at 1.94 Å (180° apart), 2 Tl at 2.76 Å and 2 K at 3.01 Å", "F2": "1 Mg at 1.99 Å, 3 Tl (2 at 2.74 and 1 at 2.94 Å) and 2 K at 2.90 Å"}, "shortest_distances_of_other_pairs_Å": {"Tl–Mg": 3.38, "K–Mg": 3.58, "Tl–Tl": 3.75, "K–K": 3.88, "Mg–Mg": 3.88}, "lowest_mixture_of_other_formulas": [{"formula": "KMgF3", "space_group": "Pm-3m", "share_of_atoms": 0.556, "formation_energy_eV_per_atom": -3.577, "structure_is_from": "the Materials Project"}, {"formula": "TlF", "space_group": "Pbcm", "share_of_atoms": 0.444, "formation_energy_eV_per_atom": -1.882, "structure_is_from": "the Materials Project"}], "energy_above_that_mixture_meV_per_atom": 55}, "notes_on_the_results": {"notes": ["Through its 7 F, Tl shares faces with 2 Mg, edges with 6 Tl, and corners with 1 Tl and 2 Mg. Through its 6 F, Mg shares faces with 4 Tl, and corners with 4 Tl and 2 Mg (Mg–F–Mg 180°). That count leaves out K.", "No moments survive from a start with parallel spins.", "The band gap is indirect, from a point near k = (0.33, 0, 0) to the zone-boundary point k = (0.5, 0.5, 0). The least direct gap lies at the zone-boundary point k = (0.5, 0.5, 0). Here k is in the reciprocal axes of the conventional cell."]}, "run_times": {"relaxation_and_ground_state": ["The learned potential PET-MAD, first guess at the structure, which DFT may not use (9 atoms): 9 s on 4 vCPUs (Intel Xeon).", "Our DFT code, r²SCAN single point, 2 runs (9 atoms): 6 s (48 k-points) and 17 s (60 k-points, spin-polarised) on 4 vCPUs (Intel Xeon).", "Our DFT code, r²SCAN relaxation (9 atoms, 60 k-points, 8 steps): 11 s on 4 vCPUs (Intel Xeon).", "Our DFT code, r²SCAN relaxation (9 atoms, 240 k-points, 2 steps): 6 s on 16 vCPUs (Intel Xeon).", "Our DFT code, r²SCAN single point with band energies, 2 runs (9 atoms, 60 k-points): 10 s (bands at 97 k-points) and 10 s (bands at 12 k-points) on 4 vCPUs (Intel Xeon).", "Our DFT code, r²SCAN+SOC single point with band energies (9 atoms, 48 k-points, bands at 12 k-points): 11 s on 4 vCPUs (Intel Xeon).", "Our DFT code, r²SCAN+SOC single point with band energies (9 atoms, 48 k-points, with a search for the band edges over many further k-points): 11 s on 16 vCPUs (Intel Xeon).", "Together these used 9.5 vCPU-minutes."]}}